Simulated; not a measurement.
{"formula": "EuLu2Se4", "space_group": "Pnma", "property": "altermagnetism and spin splitting", "method": {"name": "r²SCAN+rVV10", "program": "dft", "known_error": "Its classing of a given order agreed with a second analysis for all 137 antiferromagnets in our tests, so it is as sure as the calculated order and structure."}, "notes": ["These values belong to the calculated collinear order, which may well not be the real one, and another order would have others.", "The remaining notes are on the crystal's structure and ground state.", "r²SCAN can make the volume of a compound of divalent Eu 5% too small.", "r²SCAN puts europium's filled 4f states too high, so the real gap may be much wider than r²SCAN's.", "r²SCAN+rVV10 can choose the wrong magnetic order, or give one to a crystal that really has none."], "caution": "Some of these results are doubtful; see the notes after them.", "structure": {"cell": {"a": 12.312, "b": 4.025, "c": 14.564}, "sites": [["Eu", "4c", 0.2398, 0.25, 0.1667], ["Lu", "4c", 0.0601, 0.25, 0.3889], ["Lu", "4c", 0.0844, 0.25, 0.9033], ["Se", "4c", 0.093, 0.25, 0.5768], ["Se", "4c", 0.2957, 0.25, 0.8296], ["Se", "4c", 0.3708, 0.25, 0.5321], ["Se", "4c", 0.4712, 0.25, 0.2847]], "relaxed_in": "r²SCAN+rVV10", "starting_structure": "a calculated one from the Materials Project"}, "values": {"is_altermagnet": false, "largest_spin_moment_within_a_sphere_μB": 6.87, "best_other_order_less_best_altermagnet_meV_per_magnetic_atom": -0.4}, "ground_state": {"method": "r²SCAN+rVV10", "program": "dft", "energy_above_hull_meV_per_atom": 0, "magnetic_order": "antiferromagnetic", "kind_of_order_is_decided_in_this_method": false}, "notes_on_the_results": {"notes": ["In the calculated order, spins are parallel out to 4.03 Å, and opposed in all of the Eu–Eu pairs at 6.62 Å and in none at 7.56 Å. The real crystal's pattern can be another.", "It isn't an altermagnet, since an inversion takes one spin's atoms to the other's, which makes the two spins' bands the same at every k-point. Of the orders that were searched, the best altermagnet lies within 1 meV per Eu of it, which is too close to rank. That compares the best order of each sort on the structure and k-points of the search's rougher runs, and so leaves out what each gains by relaxing.", "The remaining notes are on the crystal's structure and ground state.", "The magnetic order is undecided, since the lowest states are too close to rank with confidence."]}}